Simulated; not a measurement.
{"material": "amorphous SiO₂/largely crystalline HfO₂ with an oxide layer of 75% Zr and 25% Sn", "family": "dipole layers between amorphous silica and largely crystalline hafnia", "design": {"dopant": "Zr", "codopant": "Sn", "share": 25}, "added_cations_1e14_per_cm2": {"Sn": 1.81, "Zr": 5.44}, "method": "Learned potentials made this structure. NEP89 quenched the two films, and PET-MAD relaxed them, and then, with every mass set to 25 u, melted the middle of the stack at 5000 K, held it at 3200 K for 4.5 ps, cooled it to 1400 K in 9 ps and then to 100 K, and relaxed it. r²SCAN at 500 eV (PAW, Γ point, dipole correction) then relaxed it for up to 12 steps, towards 0.12 eV/Å. Atoms tagged 0 stayed where the potentials put them, and those tagged 2 moved as one body. The undoped stacks' and crystalline oxides' values were calculated beforehand in the DFT code, with the same PAW files. A threshold shift is the vacuum step of a blank, which is the same stack with a layer of HfO₂, less this stack's.", "check_against_measurements": "This method missed its check: for six elements, differences between mean shifts were 0.32 V off, where 0.25 was allowed and predicting no change gives 0.44. That supports a large change's direction, and not its size. The other quantities are unchecked. No measured shift was compared for Sn. No measured shift was compared for Zr.", "limits": "There is no silicon channel, gate metal or fixed charge, and the layer was put at the interface by hand. The potentials have no explicit long-range electrostatics. PET-MAD's energies favour large dipoles more than r²SCAN's do, so it probably exaggerates differences between layers. The slab's free faces can set its gap. The melt's height is fixed by an assumed volume for each oxide, which the added thickness mostly repeats.", "note": "This is one small glass. Its step scatters from glass to glass by 0.6 to 1.2 V, depending on the layer, so only the mean of many is a prediction. A state's shares are as the DFT code divides it among the atoms, and another division would give other shares.", "zero_of_the_shifts": "The blank only adds HfO₂ to HfO₂, which should shift nothing, yet its vacuum step lies 0.26 ± 0.05 V from that of the stack with no layer, for an unknown cause. So the zero of these shifts is unsure by about that much, and those from the blank were mostly more negative than the measured ones. This layer's mean shift is negative from the blank and positive from the stack with no layer, so the calculation doesn't show which way it moves a threshold.", "threshold_shift_of_all_cells_V": {"mean": -0.15, "standard_error": 0.069, "cells": 124, "mean_from_the_stack_with_no_layer": 0.107}, "r2SCAN": {"vacuum_step_hafnia_less_silica_eV": -1.261, "slab_gap_eV": 3.787, "highest_filled_state_shares": {"Si": 0.0, "O": 0.95, "Hf": 0.05, "Zr": 0.0, "Sn": 0.0}, "lowest_empty_state_shares": {"Si": 0.02, "O": 0.51, "Hf": 0.1, "Zr": 0.11, "Sn": 0.26}, "threshold_shift_V": -0.605, "largest_force_left_eV_per_angstrom": 0.656, "dopants": {"Sn": {"effective_coordination_number": 5.45, "oxygen_bond_angstrom": 2.079, "share_of_its_oxygens_on_Si": 0.27, "share_of_its_oxygens_on_Hf": 0.73}, "Zr": {"effective_coordination_number": 5.15, "oxygen_bond_angstrom": 2.099, "share_of_its_oxygens_on_Si": 0.57, "share_of_its_oxygens_on_Hf": 0.5}}, "Si_O_Si_bridges": 39, "oxygens_on_one_Si": 18, "O_O_bonds": 0}, "structure_from_the_learned_potentials": {"cell_angstrom": [10.5, 10.5, 29.0], "elements": "Si O O O O Si O Si O O O O O O O O Si O O O O Si Si O Si Si Si Si O O O O O O O O O Si O O O Si Si O O O Si O Si Si Si Si O O Si O O O O O O O Si Si O O Si Si O Si O O O O O O O Hf O O O O O O Hf Hf Hf Hf Hf Hf Hf O O Hf Hf Hf Hf Hf Hf Hf Hf Hf Hf O O O O O Hf O O O Hf O O Hf O O O O O O O O O O O O O Hf O O Hf O O O O O Hf O O O O O Zr O O O O O O Zr O Zr O Zr Sn Sn O O O Zr O Zr O O O O", "tags": "000001100110010111111111100010001000000110111110011101001001010011111110221112121112121112222121111112212212211121221112221222122211222211122112111111111111111111111111", "positions_angstrom": [[9.438, 1.567, 7.209], [3.667, 6.087, 7.368], [10.252, 8.343, 5.588], [7.912, 2.169, 7.362], [0.241, 3.894, 8.49], [0.072, 0.947, 12.637], [8.647, 7.005, 12.66], [0.986, 3.529, 7.116], [6.335, 0.138, 7.123], [0.637, 6.246, 12.613], [5.793, 9.395, 9.667], [3.45, 8.221, 8.891], [4.907, 9.695, 5.231], [5.643, 6.08, 13.613], [9.073, 8.654, 8.087], [1.759, 4.052, 12.164], [1.777, 6.277, 15.562], [7.712, 10.363, 11.06], [1.373, 5.681, 10.135], [4.409, 1.412, 13.995], [7.445, 0.977, 14.84], [6.081, 7.901, 10.232], [6.416, 3.983, 16.8], [3.007, 5.565, 14.799], [10.423, 5.124, 9.577], [6.342, 1.71, 7.478], [2.511, 9.424, 8.301], [1.383, 8.343, 5.792], [10.363, 0.567, 11.052], [2.467, 2.821, 7.239], [5.47, 8.047, 7.172], [5.261, 2.635, 6.662], [8.886, 4.847, 13.706], [9.355, 0.16, 6.428], [1.267, 4.969, 6.442], [10.402, 2.577, 6.353], [9.43, 6.233, 8.828], [3.481, 10.419, 5.643], [10.253, 1.352, 8.603], [1.768, 10.277, 9.413], [5.47, 6.676, 9.344], [2.72, 5.62, 6.122], [5.063, 1.9, 12.602], [9.584, 4.862, 11.008], [6.184, 1.504, 9.154], [5.518, 7.749, 11.707], [4.563, 6.966, 12.77], [7.583, 8.795, 5.843], [6.082, 9.27, 6.308], [6.306, 0.317, 10.314], [1.856, 5.601, 11.719], [9.101, 7.715, 9.379], [2.229, 6.995, 5.358], [1.726, 2.215, 10.282], [9.071, 9.065, 6.499], [2.196, 9.582, 5.073], [3.875, 2.711, 11.831], [1.453, 8.596, 7.398], [3.56, 4.339, 5.455], [7.684, 7.697, 10.208], [3.37, 10.364, 7.283], [10.024, 8.306, 10.565], [4.518, 7.212, 8.18], [3.714, 2.834, 6.142], [7.285, 4.36, 15.474], [10.144, 10.006, 13.273], [2.283, 2.587, 11.779], [9.606, 5.661, 12.465], [3.963, 8.134, 13.71], [0.773, 0.994, 9.791], [5.362, 0.692, 11.564], [3.457, 1.497, 5.212], [0.283, 9.799, 21.901], [3.787, 2.025, 22.109], [10.189, 5.689, 18.013], [2.034, 0.626, 19.919], [5.647, 0.676, 19.879], [7.286, 0.553, 23.489], [2.565, 2.642, 16.198], [7.282, 9.798, 21.902], [3.675, 0.928, 18.022], [5.529, 3.82, 20.232], [1.974, 3.29, 20.271], [5.534, 6.96, 23.92], [7.416, 4.533, 19.875], [3.785, 0.551, 23.488], [7.393, 9.872, 15.91], [7.289, 10.129, 19.569], [2.247, 7.304, 18.737], [2.034, 8.39, 22.385], [9.035, 3.143, 22.405], [9.033, 4.517, 23.874], [2.036, 1.703, 23.925], [8.863, 7.201, 18.577], [5.535, 8.39, 22.385], [0.358, 9.945, 19.751], [2.06, 2.096, 18.452], [4.034, 1.231, 15.91], [5.573, 7.42, 18.193], [3.668, 4.66, 19.916], [3.974, 10.157, 19.653], [7.284, 5.809, 23.5], [3.784, 5.81, 23.499], [9.093, 5.891, 20.158], [9.034, 6.958, 23.92], [5.533, 9.764, 23.852], [7.313, 8.684, 18.003], [2.032, 4.517, 23.874], [5.536, 3.141, 22.406], [3.699, 8.647, 17.99], [1.788, 5.804, 19.938], [2.365, 5.99, 17.099], [0.284, 5.809, 23.498], [4.119, 6.454, 19.245], [3.782, 4.549, 21.92], [0.285, 0.553, 23.488], [9.208, 0.656, 19.603], [5.273, 10.102, 15.991], [7.473, 8.546, 14.345], [0.283, 4.551, 21.918], [5.534, 4.518, 23.873], [7.285, 4.551, 21.919], [2.064, 8.613, 20.266], [0.285, 2.028, 22.11], [9.037, 9.762, 23.853], [2.033, 6.959, 23.918], [5.558, 8.662, 20.009], [3.785, 7.273, 22.103], [0.283, 7.272, 22.101], [9.035, 8.388, 22.385], [7.559, 3.678, 17.94], [7.053, 6.297, 18.95], [2.036, 3.142, 22.405], [9.035, 1.702, 23.927], [7.284, 7.272, 22.102], [7.286, 2.027, 22.111], [3.306, 3.724, 18.248], [8.991, 3.342, 20.298], [0.144, 4.569, 19.782], [5.537, 1.702, 23.927], [2.035, 9.764, 23.853], [9.271, 2.721, 15.989], [9.079, 8.625, 20.104], [3.78, 9.798, 21.9], [7.398, 6.569, 14.445], [3.32, 6.24, 11.973], [0.597, 0.618, 17.752], [9.561, 2.107, 13.059], [0.172, 3.132, 18.244], [6.399, 2.769, 12.888], [0.516, 8.462, 18.148], [8.871, 9.049, 12.024], [0.429, 5.485, 15.325], [3.625, 4.352, 16.344], [5.289, 2.893, 16.317], [3.957, 8.607, 15.581], [0.784, 9.585, 16.338], [9.239, 1.704, 17.758], [7.526, 0.691, 17.69], [5.489, 7.495, 16.192], [2.55, 10.27, 15.716], [9.438, 4.766, 16.339], [1.611, 1.477, 12.79], [7.996, 2.693, 14.095], [8.38, 6.543, 16.37], [5.39, 5.164, 17.234], [9.397, 9.75, 16.141], [1.733, 7.903, 15.539]]}, "structure_after_r2SCAN": {"cell_angstrom": [10.5, 10.5, 29.0], "elements": "Si O O O O Si O Si O O O O O O O O Si O O O O Si Si O Si Si Si Si O O O O O O O O O Si O O O Si Si O O O Si O Si Si Si Si O O Si O O O O O O O Si Si O O Si Si O Si O O O O O O O Hf O O O O O O Hf Hf Hf Hf Hf Hf Hf O O Hf Hf Hf Hf Hf Hf Hf Hf Hf Hf O O O O O Hf O O O Hf O O Hf O O O O O O O O O O O O O Hf O O Hf O O O O O Hf O O O O O Zr O O O O O O Zr O Zr O Zr Sn Sn O O O Zr O Zr O O O O", "tags": "000001100110010111111111100010001000000110111110011101001001010011111110221112121112121112222121111112212212211121221112221222122211222211122112111111111111111111111111", "positions_angstrom": [[9.438, 1.567, 7.209], [3.667, 6.087, 7.368], [10.252, 8.343, 5.588], [7.912, 2.169, 7.362], [0.241, 3.894, 8.49], [0.256, 1.188, 12.626], [8.758, 7.116, 12.547], [0.986, 3.529, 7.116], [6.335, 0.138, 7.123], [0.778, 6.393, 12.426], [5.833, 9.418, 9.625], [3.45, 8.221, 8.891], [4.907, 9.695, 5.231], [5.53, 6.118, 13.488], [9.073, 8.654, 8.087], [1.954, 4.19, 11.96], [1.797, 6.713, 14.853], [7.808, 10.439, 10.937], [1.407, 5.77, 9.942], [4.445, 2.035, 13.611], [7.578, 1.126, 14.373], [6.132, 7.926, 10.189], [6.331, 4.29, 16.288], [2.938, 5.823, 14.095], [10.451, 5.15, 9.514], [6.342, 1.71, 7.478], [2.511, 9.424, 8.301], [1.383, 8.343, 5.792], [10.491, 0.444, 11.156], [2.467, 2.821, 7.239], [5.47, 8.047, 7.172], [5.261, 2.635, 6.662], [9.113, 4.968, 13.602], [9.355, 0.16, 6.428], [1.267, 4.969, 6.442], [10.402, 2.577, 6.353], [9.43, 6.233, 8.828], [3.481, 10.419, 5.643], [10.253, 1.352, 8.603], [1.783, 10.277, 9.42], [5.484, 6.697, 9.34], [2.72, 5.62, 6.122], [5.166, 2.181, 12.191], [9.687, 4.911, 10.973], [6.18, 1.534, 9.136], [5.642, 7.822, 11.693], [4.524, 7.048, 12.598], [7.583, 8.795, 5.843], [6.082, 9.27, 6.308], [6.348, 0.334, 10.257], [1.964, 5.729, 11.488], [9.135, 7.728, 9.383], [2.229, 6.995, 5.358], [1.61, 2.264, 10.18], [9.071, 9.065, 6.499], [2.196, 9.582, 5.073], [3.975, 2.781, 11.238], [1.453, 8.596, 7.398], [3.56, 4.339, 5.455], [7.715, 7.708, 10.17], [3.37, 10.364, 7.283], [10.039, 8.356, 10.558], [4.518, 7.212, 8.18], [3.714, 2.834, 6.142], [7.206, 4.57, 14.964], [10.361, 10.399, 13.582], [2.397, 2.717, 11.528], [9.744, 5.803, 12.356], [3.888, 8.248, 13.461], [0.752, 0.955, 9.79], [5.448, 0.723, 11.532], [3.457, 1.497, 5.212], [0.243, 10.181, 21.294], [3.747, 2.408, 21.502], [10.371, 6.236, 17.449], [1.903, 1.026, 19.238], [5.561, 1.029, 19.325], [7.246, 0.935, 22.882], [2.454, 2.972, 15.638], [7.241, 10.181, 21.295], [3.618, 1.431, 17.516], [5.49, 4.181, 19.601], [1.948, 3.644, 19.642], [5.493, 7.342, 23.313], [7.403, 4.947, 19.292], [3.745, 0.934, 22.881], [7.236, 10.056, 15.506], [7.2, 10.485, 19.075], [2.21, 7.668, 18.185], [1.994, 8.772, 21.778], [8.994, 3.526, 21.798], [8.992, 4.9, 23.267], [1.995, 2.085, 23.318], [8.904, 7.652, 17.886], [5.494, 8.772, 21.778], [0.303, 10.314, 19.11], [1.92, 2.516, 17.757], [3.909, 1.556, 15.423], [5.564, 7.755, 17.692], [3.644, 4.989, 19.288], [3.867, 10.545, 19.095], [7.243, 6.192, 22.892], [3.743, 6.192, 22.892], [9.074, 6.29, 19.51], [8.993, 7.341, 23.313], [5.492, 10.146, 23.245], [7.172, 9.072, 17.55], [1.992, 4.9, 23.267], [5.495, 3.524, 21.799], [3.754, 9.059, 17.498], [1.796, 6.207, 19.425], [2.777, 6.881, 16.256], [0.243, 6.191, 22.891], [4.101, 6.801, 18.723], [3.742, 4.932, 21.313], [0.245, 0.935, 22.881], [9.131, 1.047, 19.087], [5.142, 10.451, 15.414], [7.615, 8.899, 13.751], [0.243, 4.933, 21.312], [5.494, 4.9, 23.266], [7.244, 4.934, 21.312], [2.081, 9.028, 19.674], [0.244, 2.41, 21.502], [8.997, 10.144, 23.246], [1.993, 7.341, 23.311], [5.516, 9.003, 19.52], [3.744, 7.656, 21.496], [0.243, 7.655, 21.494], [8.994, 8.771, 21.778], [7.492, 3.978, 17.422], [7.081, 6.66, 18.305], [1.996, 3.524, 21.798], [8.995, 2.084, 23.32], [7.244, 7.655, 21.495], [7.246, 2.41, 21.504], [2.878, 4.407, 17.53], [8.972, 3.747, 19.694], [0.136, 5.032, 19.184], [5.497, 2.084, 23.32], [1.995, 10.147, 23.246], [9.214, 2.977, 15.513], [9.062, 9.002, 19.486], [3.739, 10.18, 21.293], [7.288, 6.877, 14.154], [3.415, 6.418, 11.576], [0.378, 1.024, 17.044], [9.705, 2.381, 12.727], [0.019, 3.636, 17.596], [6.532, 3.024, 12.335], [0.638, 8.895, 17.576], [8.935, 9.245, 12.032], [0.671, 5.592, 15.054], [3.575, 4.718, 15.687], [5.16, 3.217, 15.924], [3.82, 8.913, 15.28], [0.505, 9.922, 15.569], [9.07, 2.128, 17.331], [7.442, 1.004, 17.141], [5.764, 8.026, 15.638], [2.456, 10.537, 15.304], [9.522, 4.995, 15.852], [1.801, 1.676, 12.663], [8.041, 2.897, 13.68], [8.367, 6.738, 15.887], [5.334, 5.535, 16.645], [9.165, 9.399, 16.04], [1.42, 8.27, 14.687]]}, "run_times": ["melt and quench of 2 cells with the learned potential PET-MAD, 64 runs (168 atoms): 4,384 to 7,392 s each on 4 vCPUs (AMD EPYC).", "r²SCAN relaxation, 128 runs (168 atoms): 112 to 1,447 s each on 16 vCPUs (AMD EPYC, Intel Xeon).", "HSE06 single point, 4 runs (168 atoms): 461 to 690 s each on 16 vCPUs (AMD EPYC, Intel Xeon)."]}